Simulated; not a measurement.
{"formula": "C20H18N4O15P2V4", "space_group": "P-1", "property": "relaxed structure and formation energy", "method": {"name": "r²SCAN+rVV10", "program": "dft", "known_error": "On molecular and organic crystals with hydrogen in our tests, none with a Hubbard U, it put 14 formation energies 0.1 eV per atom below their measured enthalpies, and made volumes 5% too small, on average. Its competing phases and elements may have used one too. Put on one zero, their energies agreed within 0.13 meV per atom in nine of ten, but about one magnetic run in fifty ended in another state."}, "notes": ["The hull is built from a list of measured and predicted phases of these elements, in the same method. Most of those were relaxed by a learned potential and then loosely by DFT, which in a few left the potential's cell as it was.", "In our tests the cohesive energies of 22 transition metals missed by 0.4 eV per atom on average, and a compound carries its elements' errors in proportion.", "The formation energy leaves out zero-point energy, which matters with so much hydrogen.", "An organic compound can lie far above the hull and still keep, since its bonds change only over high barriers.", "The groups are judged by their atoms' distances, and leave out bonds to metals.", "A label such as N1 counts that element's sites, in the structure's order.", "Our list of phases has no other structure of this formula, so none was compared.", "Without a U, the gap in r²SCAN+rVV10 of a compound with moments on an open d shell can be several times too narrow.", "r²SCAN+rVV10 can choose the wrong magnetic order, or give one to a crystal that really has none."], "structure": {"cell": {"a": 8.232, "b": 9.093, "c": 9.532, "alpha": 96.78, "beta": 110.17, "gamma": 99.13}, "sites": [["N", "2i", 0.369, 0.0912, 0.7127], ["N", "2i", 0.4355, 0.6917, 0.3506], ["H", "2i", 0.0166, 0.7679, 0.4103], ["H", "2i", 0.0467, 0.5757, 0.7908], ["H", "2i", 0.0668, 0.7854, 0.6874], ["H", "2i", 0.1976, 0.9649, 0.3345], ["H", "2i", 0.2256, 0.4723, 0.5221], ["H", "2i", 0.2393, 0.4994, 0.2671], ["H", "2i", 0.3005, 0.9946, 0.8743], ["H", "2i", 0.3543, 0.1331, 0.2832], ["H", "2i", 0.4398, 0.658, 0.7507], ["V", "2i", 0.0278, 0.8128, 0.0206], ["V", "2i", 0.4463, 0.7249, 0.1215], ["C", "2i", 0.1144, 0.8591, 0.4952], ["C", "2i", 0.1424, 0.8677, 0.6481], ["C", "2i", 0.2148, 0.9689, 0.4525], ["C", "2i", 0.2711, 0.9846, 0.7534], ["C", "2i", 0.3192, 0.5638, 0.511], ["C", "2i", 0.324, 0.5794, 0.3695], ["C", "2i", 0.3408, 0.0847, 0.5633], ["C", "2i", 0.4378, 0.6672, 0.6379], ["C", "2i", 0.4458, 0.2158, 0.3811], ["C", "2i", 0.4519, 0.2058, 0.5275], ["P", "2i", 0.2204, 0.4251, 0.8775], ["O", "1a", 0, 0, 0], ["O", "2i", 0.0324, 0.2924, 0.1455], ["O", "2i", 0.0983, 0.4968, 0.7498], ["O", "2i", 0.1045, 0.2708, 0.8789], ["O", "2i", 0.2406, 0.8184, 0.1175], ["O", "2i", 0.2757, 0.5272, 0.0309], ["O", "2i", 0.3642, 0.3919, 0.8228], ["O", "2i", 0.4808, 0.7917, 0.9846]], "relaxed_in": "r²SCAN+rVV10", "before_relaxation": {"source": "a measured one from the Crystallography Open Database", "space_group": "P-1", "cell": {"a": 8.368, "b": 9.215, "c": 9.599, "alpha": 97.04, "beta": 109.91, "gamma": 99.01}, "sites": [["N", "2i", 0.3776, 0.0954, 0.7128], ["N", "2i", 0.4302, 0.6888, 0.3484], ["H", "2i", 0.038, 0.81, 0.412], ["H", "2i", 0.0755, 0.5596, 0.7898], ["H", "2i", 0.085, 0.802, 0.689], ["H", "2i", 0.21, 0.973, 0.352], ["H", "2i", 0.253, 0.489, 0.531], ["H", "2i", 0.256, 0.502, 0.279], ["H", "2i", 0.302, 0.998, 0.87], ["H", "2i", 0.369, 0.161, 0.298], ["H", "2i", 0.445, 0.661, 0.726], ["V", "2i", 0.0276, 0.8151, 0.0189], ["V", "2i", 0.4419, 0.7212, 0.1218], ["C", "2i", 0.124, 0.8693, 0.4971], ["C", "2i", 0.1533, 0.8751, 0.647], ["C", "2i", 0.2213, 0.9779, 0.4541], ["C", "2i", 0.2812, 0.9883, 0.7521], ["C", "2i", 0.3202, 0.5636, 0.5094], ["C", "2i", 0.3215, 0.5789, 0.3691], ["C", "2i", 0.3467, 0.0907, 0.5654], ["C", "2i", 0.4384, 0.6629, 0.6344], ["C", "2i", 0.4492, 0.2226, 0.3844], ["C", "2i", 0.4559, 0.2105, 0.5292], ["P", "2i", 0.2217, 0.4189, 0.8812], ["O", "1a", 0, 0, 0], ["O", "2i", 0.0262, 0.2872, 0.1456], ["O", "2i", 0.1011, 0.486, 0.7524], ["O", "2i", 0.11, 0.2694, 0.8868], ["O", "2i", 0.2332, 0.8169, 0.1174], ["O", "2i", 0.2764, 0.5258, 0.0309], ["O", "2i", 0.3648, 0.3867, 0.8278], ["O", "2i", 0.467, 0.788, 0.9829]]}}, "values": {"formation_energy_eV_per_atom": -0.854, "energy_above_hull_meV_per_atom": 179, "cohesive_energy_eV_per_atom": 5.38, "band_gap_eV": 1.09, "gap_is_direct": true, "least_direct_gap_eV": 1.09, "density_g_per_cm3": 2.1, "volume_Å3_per_atom": 10.31, "magnetic_order": "antiferromagnetic", "kind_of_order_is_decided_in_this_method": true, "net_moment_μB_per_formula_unit": 0.0, "covalent_groups_of_non_metals_per_formula_unit": {"C10H8N2": 2, "HPO4": 2}, "dimensions_of_bonding": 2, "is_polar": false, "nearest_neighbours_Å": {"H–O": 1.0, "H–C": 1.08, "N–C": 1.33, "P–O": 1.51, "V–O": 1.59}, "neighbours": {"N1 and N2": "2 C at 1.33 to 1.35 Å (119° apart) and 1 V at 2.13 to 2.27 Å", "H1, H3, H4, H5, H6, H7, H8 and H9": "1 C at 1.08 Å", "H2": "1 O at 1.00 Å, facing 1 O at 1.61 Å (O–H···O 178°)", "V1": "4 O at 1.62 to 1.82 Å [VO₄ tetrahedron, uneven bonds]", "V2": "4 O (1 at 1.59 and 3 at 1.98 to 2.00 Å) and 2 N at 2.13 and 2.27 Å [VO₄N₂ octahedron, uneven bonds, angles 73 to 107°]", "C1, C2, C3, C5, C8 and C9": "1 H at 1.08 Å and 2 C at 1.38 to 1.39 Å (C–C–C 119 to 120°)", "C4 and C6": "1 H at 1.08 Å, 1 N at 1.33 to 1.34 Å and 1 C at 1.38 to 1.39 Å (N–C–C 122°)", "C7 and C10": "1 N at 1.34 to 1.35 Å and 2 C at 1.39 to 1.47 Å", "P": "4 O (2 at 1.51 and 2 at 1.57 Å)", "O1": "2 V at 1.78 Å (180° apart)", "O2": "1 H at 1.61 Å (bonded to another atom) and 1 V at 1.62 Å", "O3": "1 H at 1.00 Å and 1 P at 1.57 Å", "O4, O6 and O7": "1 P at 1.51 to 1.57 Å and 1 V at 1.82 to 1.99 Å (P–O–V 131 to 142°)", "O5": "2 V at 1.66 and 2.00 Å (144° apart)", "O8": "1 V at 1.59 Å"}, "shortest_distances_of_other_pairs_Å": {"V–V": 3.49}, "lowest_mixture_of_other_formulas": [{"formula": "(NH4)2HPO4", "space_group": "P2_1/c", "share_of_atoms": 0.508, "formation_energy_eV_per_atom": -1.097, "structure_is_from": "the Materials Project"}, {"formula": "C", "share_of_atoms": 0.318}, {"formula": "V4O7", "space_group": "P-1", "share_of_atoms": 0.175, "formation_energy_eV_per_atom": -2.725, "structure_is_from": "the Materials Project"}], "energy_above_that_mixture_meV_per_atom": 179}, "measured": ["Measured at an unlisted temperature: a = 8.368 Å, b = 9.215 Å, c = 9.599 Å, α = 97.04°, β = 109.91° and γ = 99.01° (Lu et al., Journal of the Chemical Society, Dalton Transactions, 2002; COD 7011714). The relaxed volume is 3.7% smaller. In the measured cell, the relaxed fractional coordinates put every atom but H within 0.11 Å of its measured place, and every H within 0.40 Å. A measured place of H is often rough, above all where it was found with X-rays, which hardly see H and put it too near the atom that it is bonded to."], "notes_on_the_results": {"notes": ["DFT reaches this structure both by itself and after a learned potential has taken the relaxation's first steps. No distortion of lower symmetry was looked for, except any that an order of spins or orbitals brings, so the crystal may be unstable against one.", "Through its 4 O, V1 shares corners with 2 V (V–O–V 144 to 180°) and 1 P. Through its 2 N and 4 O, V2 shares corners with 1 V (V–O–V 144°) and 2 P. Through its 4 O, P shares corners with 3 V. That count leaves out C.", "The strongest bonds, judged by their lengths, form layers, and the shortest contact between those is H–O at 2.30 Å. Between atoms other than H it is C–C at 3.21 Å.", "The formation energy is relative to N₂ molecules, H₂ molecules, bcc V, graphite, black P (measured enthalpies usually start from red P or else from white P, which lies higher) and O₂ molecules.", "The band gap is direct, at the zone-boundary point k = (0, 0.5, 0). The conduction bands are as low at Γ, to within 0.01 eV. Here k is in the reciprocal axes of the conventional cell."]}, "run_times": {"relaxation_and_ground_state": ["The learned potential PET-OMat, first guess at the structure, which DFT may not use (63 atoms): 29 s on 4 vCPUs (AMD EPYC).", "r²SCAN+rVV10 single point, 27 runs: from 19 s (63 atoms, 36 k-points, light settings) to 89 s (126 atoms, 24 k-points, spin-polarised, light settings) on 16 vCPUs (AMD EPYC), summing to 20 min.", "r²SCAN+rVV10 relaxation, 8 runs (63 atoms): from 24 s (18 k-points, spin-polarised, 2 steps) to 2.3 min (72 k-points, spin-polarised, 3 steps) on 16 vCPUs (AMD EPYC), summing to 8.9 min.", "r²SCAN+rVV10 single point with band energies, 2 runs (63 atoms, 72 k-points, spin-polarised): 2.3 min (bands at 29 k-points) and 3.3 min (bands at 77 k-points) on 16 vCPUs (AMD EPYC).", "Together these used 9.4 vCPU-hours."]}}